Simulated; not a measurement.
{"formula": "YZrSb", "space_group": "I4/mmm", "property": "magnetic ground state among collinear orders", "method": {"name": "r²SCAN+rVV10", "program": "dft", "known_error": "On metals with no moment on V to Ni or in an f shell in our tests, it told rightly whether a magnet has a net moment or is an antiferromagnet in 4 of 7, gave moments to 7 of 18 that have no magnetic order, and made weak magnets' moments several times too large."}, "notes": ["The moments are spins alone, and a site's is that within a sphere whose radius is about 0.4 of its atom's shortest bond.", "The values with spin–orbit coupling rest on a further run, with no atom moved and the spins started along c. All the others leave it out.", "A real form can lie above another if it is made at high pressure or temperature. DFT can also misrank two forms, as r²SCAN puts rutile above anatase, and hcp Co above bcc."], "caution": "Some of these results are doubtful; see the notes after them.", "values": {"magnetic_order": "ferromagnetic", "kind_of_order_is_decided_in_this_method": false, "net_moment_μB_per_formula_unit": 0.34, "magnetisation_T": 0.052, "site_moments_μB": {"Y": 0.08, "Zr": 0.07}, "spin_polarisation_at_fermi_level_percent": -21, "with_spin_orbit": {"net_spin_moment_μB_per_formula_unit": 0.2}, "without_it_on_the_same_k_points": {"net_spin_moment_μB_per_formula_unit": 0.2}, "list_of_orders": [{"order": "parallel spins", "energy_meV_per_magnetic_atom": 0}, {"order": "spins opposed in all of the other Zr–Zr pairs at 4.26 Å", "energy_meV_per_magnetic_atom": 0.2}, {"order": "no moments", "energy_meV_per_magnetic_atom": 0.9}]}, "structure": {"cell": {"a": 4.261, "c": 16.619}, "sites": [["Y", "4e", 0, 0, 0.177], ["Zr", "4c", 0, 0.5, 0], ["Sb", "4e", 0, 0, 0.3676]], "relaxed_in": "r²SCAN+rVV10", "starting_structure": "a calculated one from the Materials Project"}, "ground_state": {"method": "r²SCAN+rVV10", "program": "dft", "energy_above_hull_meV_per_atom": 14}, "notes_on_the_results": {"notes": ["By their coarse meshes of k-points, the list's energies can be several meV off.", "The polarisation is averaged over about 0.1 eV, and is negative since it favours the minority spin.", "The crystal lies 14 meV per atom above another structure of this formula, one from OQMD in space group P4/nmm.", "The magnetic order is undecided, since the lowest states are too close to rank with confidence. One of them has opposed spins and no net moment, and the values are for another. DFT often gives a metal weak moments that the real one lacks, so this one's may not be real.", "This is the lowest state found from eight collinear starts. The list's distances and energies, per Y or Zr atom, are from rougher runs with fewer k-points, on the structure relaxed from parallel spins. With the full k-points, and relaxed only where that promised a gain, the best other state lies 0.2 meV per Y or Zr atom higher."]}}